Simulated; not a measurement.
{"formula": "CePtBi", "space_group": "F-43m", "property": "dielectric response", "method": {"name": "PBEsol+U (U = 4 eV on Ce) perturbation theory, at 0 K", "program": "dft", "known_error": "In our tests of PBEsol on magnetic insulators, nearly all with a U, the electronic permittivity was typically 17% above the measured one (17 crystals, whose mean errors ran from 5 to 40%), and the static one typically 15% off, mostly too high, and at worst by about 43% (19, many measured at room temperature)."}, "notes": ["The values leave out spin–orbit coupling.", "The remaining notes are on the crystal's structure and ground state.", "r²SCAN leaves the 4f electron of trivalent Ce at the Fermi level, which can make an insulator a metal. A partly filled 4f shell has several states in r²SCAN, and a calculation can end in one that is up to 0.1 eV per atom above the lowest.", "r²SCAN+rVV10 can choose the wrong magnetic order, or give one to a crystal that really has none."], "caution": "The crystal's structure or ground state is in some doubt; see the notes after the results.", "structure": {"cell": {"a": 6.831}, "sites": [["Ce", "4a", 0, 0, 0], ["Pt", "4c", 0.25, 0.25, 0.25], ["Bi", "4b", 0.5, 0.5, 0.5]], "relaxed_in": "r²SCAN+rVV10", "starting_structure": "a calculated one from the Materials Project"}, "values": {"static_permittivity": null, "electronic_permittivity": null, "ionic_permittivity": null, "refractive_index": null, "principal_refractive_indices": null, "birefringence": null, "reflectance_below_the_gap": null, "electronic_polarisability_Å3_per_formula_unit": null, "static_permittivity_tensor": null, "electronic_permittivity_tensor": null, "born_charges_e": null, "infrared_active_frequencies_cm-1": null, "permittivity_that_each_adds": null, "other_optical_frequencies_cm-1": null, "highest_polar_longitudinal_frequency_cm-1": null}, "ground_state": {"method": "r²SCAN+rVV10", "program": "dft", "energy_above_hull_meV_per_atom": 0, "magnetic_order": "antiferromagnetic"}, "notes_on_the_results": {"notes": ["No permittivity is given. In r²SCAN+rVV10 the gap is under 0.3 eV, so the crystal was relaxed again in PBEsol+U, with a U of 4 eV on Ce. These results are for that crystal, and the structure that is given is the one from which it began. The new cell is 0.3% smaller. In PBEsol+U the crystal has no gap, so it screens a steady field completely.", "The remaining notes are on the crystal's structure and ground state.", "In our tests on intermetallic compounds and pnictides of trivalent Ce, HSE06 closed so narrow a gap in about half, and widened it in most others. So the gap in r²SCAN+rVV10 can be too wide as well as too narrow, and the crystal may be a metal."]}, "run_times": {"this_property": ["PBEsol+U single point, 5 runs (6 atoms, spin-polarised): from 8 s (36 k-points, light settings) to 47 s (500 k-points) on 4 vCPUs (AMD EPYC), summing to 97 s.", "PBEsol+U search for the lowest filling of the orbitals, 2 runs (6 atoms, 3×3×3 k-mesh, spin-polarised, light settings): 7 to 11 s each on 4 vCPUs (AMD EPYC).", "PBEsol+U relaxation (6 atoms, 256 k-points, spin-polarised, 4 steps): 64 s on 4 vCPUs (AMD EPYC).", "PBEsol+U single point with band energies, 2 runs (6 atoms, 500 k-points, spin-polarised): 27 s (bands at 3 k-points) and 82 s (bands at 149 k-points) on 4 vCPUs (AMD EPYC).", "PBEsol+U single point with band energies (6 atoms, 500 k-points, bands at 442 k-points, spin-polarised): 47 s on 16 vCPUs (AMD EPYC).", "Together these used 32 vCPU-minutes."]}}